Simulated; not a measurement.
{"formula": "CaNiRhAs2", "space_group": "P4/nmm", "property": "optical response and colour of a metal", "method": {"name": "r²SCAN", "program": "dft", "known_error": "In our tests on 21 metals, its reflectance near 633 nm missed the measured one by 4 percentage points in the median, but by 19 to 28 in copper, TiN and AuAl₂, and in an earlier test by 38 in VN."}, "notes": ["The spectrum is that of independent particles, without local fields or spin–orbit coupling. The free electrons' damping isn't calculated, but taken as 0.1 eV. The transitions between bands are smeared by 0.1 eV, and their lifetimes, which would smooth peaks and dips, are left out.", "A reflectance is a flat surface's at normal incidence, and the colour is that of its mirror reflection in daylight. They and ε are means over polarisations. The film is free-standing and has that mean ε, and the sunlight is AM1.5G. The sphere is far smaller than the wavelength, and a value for a range is a mean over photon energy. The dip is the lowest clear local minimum from 390 to 750 nm, and its place is only rough.", "The lowest plasmon is taken as the first energy at which ε₁ rises through zero with an ε₂ under 2, or under 5 if that zero is sharp. The strongest peak of energy loss can lie far higher. Over 8 eV ε₁ often grazes zero, so the plasmon can be many eV wide, and another zero could have counted. Its energy hasn't been tested against measurement."], "values": {"unscreened_plasma_energy_of_free_electrons_eV": 3.8, "least_unscreened_plasma_energy_over_polarisations_eV": 2.74, "polarisation_of_plasmon_and_onset": "across c", "lowest_plasmon_eV": 17.92, "interband_onset_eV": null, "reflectance_percent": {"450 nm": 41, "550 nm": 53, "633 nm": 53, "650 nm": 52}, "permittivity_at_633_nm": {"ε1": -0.99, "ε2": 19}, "dip_in_reflectance": {"wavelength_nm": 670, "reflectance_percent": 52}, "interband_ε2": {"0.5 eV": 37, "0.75 eV": 38, "1 eV": 34, "1.25 eV": 29, "1.5 eV": 22, "2 eV": 19, "3 eV": 9.4, "5 eV": 7.5}, "plasmonic_quality_−ε1/ε2_at_633_nm": 0.05, "colour_CIELAB": {"L*": 78, "a*": -2, "b*": 13, "C*": 13}, "sunlight_absorbed_by_an_opaque_piece_percent": 44, "daylight_through_a_10_nm_film_percent": 32, "width_of_hyperbolic_range_eV": 0.0, "absorption_of_a_small_sphere_in_water_um2_per_um3": {"400 to 700 nm": 22, "700 to 1350 nm": 6.1}, "mean_interband_ε2_from_800_to_2500_nm": 32}, "structure": {"origin_choice": 2, "cell": {"a": 4.159, "c": 9.699}, "sites": [["Ca", "2c", 0.25, 0.25, 0.2589], ["Ni", "2c", 0.25, 0.25, 0.6181], ["Rh", "2a", 0.75, 0.25, 0], ["As", "2b", 0.75, 0.25, 0.5], ["As", "2c", 0.25, 0.25, 0.8564]], "relaxed_in": "r²SCAN", "starting_structure": "a guess, made by putting other elements into another crystal's structure, and relaxing or resizing it with learned potentials"}, "ground_state": {"method": "r²SCAN", "program": "dft", "energy_above_hull_meV_per_atom": 0, "magnetic_order": "none"}, "notes_on_the_results": {"notes": ["The free electrons' plasma energy is 3.80 eV (4.2 across c and 2.7 along c). The plasmon is given for light polarised across c, where the crystal conducts best. That polarisation's ε₁ first rises through zero at 2.48 eV, but with an ε₂ of 9.5 that is too damped to count as a plasmon. The lowest zero that is sharp, or has little loss, is the plasmon at 17.92 eV.", "For light polarised across c, the ε₂ of the transitions between bands is already over 1 at 0.3 eV, the lowest energy that is looked at, so no onset is given. A clear window, in which it stays under 1 just above the plasmon, is looked for only where the plasmon lies under 5 eV.", "At 633 nm, by axis, ε is −1.7 + 15i across c and 0.34 + 27i along c. Depending on the polarisation, it reflects 51% across c and 58% along c, a contrast of 7 points.", "The absorption of a small sphere of it in water has no strong, clear peak between 0.5 and 5 eV, but rises to 63 μm² per μm³ by 5 eV. The sphere's plasmon needs ε₁ near −3.5 and a small ε₂.", "From 4.05 eV to 5.54 eV, ε₁ is negative for one polarisation and positive for another, and that is the widest of several such stretches. But to count as hyperbolic it has to be larger in size than ε₂ in both, and no such range is 0.05 eV wide. Within that stretch it comes nearest at 4.94 eV, where ε is −1.6 + 7.4i across c and 2.1 + 9.0i along c."]}, "run_times": {"this_property": ["r²SCAN single point with independent-particle optics (10 atoms, 384 k-points, 192-point k-mesh for the optics, 157 bands, k·p interpolation between the k-points): 91 s on 4 vCPUs (AMD EPYC)."]}}